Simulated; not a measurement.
{"formula": "C6H8ClNO2", "space_group": "P-1", "property": "electric field gradients and quadrupole couplings", "method": {"name": "r²SCAN+rVV10", "program": "dft", "known_error": "In our tests on 74 crystals, 83 quadrupole couplings of various elements lay typically 10% from the measured ones, and within 25% four times in five, though small ones can be far off."}, "notes": ["The gradients are for atoms at rest. Vzz is the tensor's principal value of largest size. A coupling is the size of eQVzz/h, for the isotope's tabulated quadrupole moment Q (Stone, IAEA, INDC(NDS)-0833, 2021). A site's number counts its element's sites in the structure's order.", "Our tests had no ²H, and no ¹⁴N in a molecule. Where water or a CH₃, NH₃ or NH₄ group turns, a measured coupling is an average, and can be far smaller.", "The remaining notes are on the crystal's structure and ground state.", "In a crystal of molecules, the gap in r²SCAN+rVV10 was typically 35 to 45% narrower than by G₀W₀ in our tests."], "caution": "Some of these results are doubtful; see the notes after them.", "structure": {"cell": {"a": 6.612, "b": 7.001, "c": 7.927, "alpha": 74.26, "beta": 68.51, "gamma": 85.46}, "sites": [["C", "2i", 0.2028, 0.3814, 0.3431], ["C", "2i", 0.2258, 0.2792, 0.1941], ["C", "2i", 0.2292, 0.9732, 0.1196], ["C", "2i", 0.2493, 0.3826, 0.0102], ["C", "2i", 0.2526, 0.0703, 0.9372], ["C", "2i", 0.2635, 0.2765, 0.8813], ["H", "2i", 0.0571, 0.4716, 0.3598], ["H", "2i", 0.2065, 0.0071, 0.3742], ["H", "2i", 0.2182, 0.8141, 0.1756], ["H", "2i", 0.2627, 0.986, 0.8383], ["H", "2i", 0.2731, 0.6404, 0.836], ["H", "2i", 0.2813, 0.3562, 0.7386], ["H", "2i", 0.3277, 0.2101, 0.5123], ["H", "2i", 0.342, 0.4834, 0.2964], ["O", "2i", 0.1795, 0.2447, 0.5158], ["O", "2i", 0.2556, 0.581, 0.9708], ["N", "2i", 0.2179, 0.0812, 0.2393], ["Cl", "2i", 0.3257, 0.7609, 0.5666]], "relaxed_in": "r²SCAN+rVV10", "starting_structure": "a measured one from the Crystallography Open Database"}, "values": {"sites": {"C1": {"Vzz_1e21_V_per_m2": 3.2, "asymmetry": 0.53}, "C2": {"Vzz_1e21_V_per_m2": -2.71, "asymmetry": 0.66}, "C3": {"Vzz_1e21_V_per_m2": -3.03, "asymmetry": 0.37}, "C4": {"Vzz_1e21_V_per_m2": -3.05, "asymmetry": 0.09}, "C5": {"Vzz_1e21_V_per_m2": 3.0, "asymmetry": 0.14}, "C6": {"Vzz_1e21_V_per_m2": 3.34, "asymmetry": 0.24}, "H1": {"Vzz_1e21_V_per_m2": 2.59, "asymmetry": 0.09, "isotope": "2H", "quadrupole_coupling_size_MHz": 0.179, "highest_NQR_line_MHz": 0.139}, "H2": {"Vzz_1e21_V_per_m2": 2.79, "asymmetry": 0.13, "isotope": "2H", "quadrupole_coupling_size_MHz": 0.193, "highest_NQR_line_MHz": 0.151}, "H3": {"Vzz_1e21_V_per_m2": 2.88, "asymmetry": 0.08, "isotope": "2H", "quadrupole_coupling_size_MHz": 0.199, "highest_NQR_line_MHz": 0.153}, "H4": {"Vzz_1e21_V_per_m2": 2.78, "asymmetry": 0.06, "isotope": "2H", "quadrupole_coupling_size_MHz": 0.192, "highest_NQR_line_MHz": 0.147}, "H5": {"Vzz_1e21_V_per_m2": 2.71, "asymmetry": 0.17, "isotope": "2H", "quadrupole_coupling_size_MHz": 0.188, "highest_NQR_line_MHz": 0.149}, "H6": {"Vzz_1e21_V_per_m2": 2.73, "asymmetry": 0.06, "isotope": "2H", "quadrupole_coupling_size_MHz": 0.189, "highest_NQR_line_MHz": 0.144}, "H7": {"Vzz_1e21_V_per_m2": 3.4, "asymmetry": 0.16, "isotope": "2H", "quadrupole_coupling_size_MHz": 0.235, "highest_NQR_line_MHz": 0.186}, "H8": {"Vzz_1e21_V_per_m2": 2.62, "asymmetry": 0.07, "isotope": "2H", "quadrupole_coupling_size_MHz": 0.181, "highest_NQR_line_MHz": 0.139}, "O1": {"Vzz_1e21_V_per_m2": -16.5, "asymmetry": 0.97, "isotope": "17O", "quadrupole_coupling_size_MHz": 10.2, "highest_NQR_line_MHz": 2.72}, "O2": {"Vzz_1e21_V_per_m2": 14.7, "asymmetry": 0.58, "isotope": "17O", "quadrupole_coupling_size_MHz": 9.08, "highest_NQR_line_MHz": 2.58}, "N": {"Vzz_1e21_V_per_m2": 2.06, "asymmetry": 0.26, "isotope": "14N", "quadrupole_coupling_size_MHz": 1.02, "highest_NQR_line_MHz": 0.829}, "Cl": {"Vzz_1e21_V_per_m2": -3.5, "asymmetry": 0.99, "isotope": "35Cl", "quadrupole_coupling_size_MHz": 6.91, "highest_NQR_line_MHz": 3.98}}}, "ground_state": {"method": "r²SCAN+rVV10", "program": "dft", "energy_above_hull_meV_per_atom": 207, "magnetic_order": "none"}, "notes_on_the_results": {"notes": ["By Löwdin's projections, Cl's p orbital along the axis of Vzz holds 1.95 electrons, and the two across it 1.86 each on average. These counts move charge from anions to cations, so they compare only between sites with like neighbours, and to about 0.03 electron. In our tests an imbalance of under 0.2 electron followed the gradient poorly.", "Where the asymmetry is near 1, Vzz's sign and axis say little.", "The remaining notes are on the crystal's structure and ground state.", "Its volume ends 6% smaller than in the measured structure from which it began. The calculation leaves out thermal and zero-point expansion."]}, "run_times": {"this_property": ["r²SCAN+rVV10 single point with electric field gradients (36 atoms, 144 k-points): 13 s on 16 vCPUs (AMD EPYC).", "r²SCAN+rVV10 single point (36 atoms, 144 k-points): 23 s on 16 vCPUs (AMD EPYC).", "Together these used 9.6 vCPU-minutes."]}}